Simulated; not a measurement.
{"material": "amorphous SiO₂/largely crystalline HfO₂ with an oxide layer of 75% Nb and 25% Dy", "family": "dipole layers between amorphous silica and largely crystalline hafnia", "design": {"dopant": "Dy", "codopant": "Nb", "share": 75}, "added_cations_1e14_per_cm2": {"Dy": 1.81, "Nb": 5.44}, "method": "Learned potentials made this structure. NEP89 quenched the two films, and PET-MAD relaxed them, and then, with every mass set to 25 u, melted the middle of the stack at 5000 K, held it at 3200 K for 4.5 ps, cooled it to 1400 K in 9 ps and then to 100 K, and relaxed it. r²SCAN in our DFT code at 500 eV (PAW, Γ point, dipole correction) then relaxed it for up to 12 steps, towards 0.12 eV/Å. Atoms tagged 0 stayed where the potentials put them, and those tagged 2 moved as one body. The undoped stacks' and crystalline oxides' values were calculated beforehand in our DFT code, with the same PAW files. A threshold shift is the vacuum step of a blank, which is the same stack with a layer of HfO₂, less this stack's. The learned potential is poor for open 4f shells, so it melted Y in place of Dy, and only the DFT relaxation tells the two apart. There Dy is trivalent, with its 4f electrons held in the core, so their levels are left out of the gap.", "check_against_measurements": "This method missed its check: for six elements, differences between mean shifts were 0.32 V off, where 0.25 was allowed and predicting no change gives 0.44. That supports a large change's direction, and not its size. The other quantities are unchecked. Measured with Dy alone, in other stacks: about −0.25 V from a 1 nm cap, of which an unknown share reached the interface (Van Elshocht et al., Journal of Vacuum Science and Technology B 27, 209, 2009). No measured shift was compared for Nb.", "limits": "There is no silicon channel, gate metal or fixed charge, and the layer was put at the interface by hand. The potentials have no explicit long-range electrostatics. PET-MAD's energies favour large dipoles more than r²SCAN's do, so it probably exaggerates differences between layers. The slab's free faces can set its gap. The melt's height is fixed by an assumed volume for each oxide, which the added thickness mostly repeats.", "note": "This is one small glass. Its step scatters from glass to glass by 0.6 to 1.2 V, depending on the layer, so only the mean of many is a prediction. A state's shares are as our DFT code divides it among the atoms, and another division would give other shares.", "caution": "Some of these results are doubtful; see the notes after them.", "zero_of_the_shifts": "The blank only adds HfO₂ to HfO₂, which should shift nothing, yet its vacuum step lies 0.26 ± 0.05 V from that of the stack with no layer, for an unknown cause. So the zero of these shifts is unsure by about that much, and those from the blank were mostly more negative than the measured ones. This layer's mean shift is negative from the blank and positive from the stack with no layer, so the calculation doesn't show which way it moves a threshold.", "threshold_shift_of_all_cells_V": {"mean": -0.151, "standard_error": 0.07, "cells": 128, "mean_from_the_stack_with_no_layer": 0.113}, "r2SCAN": {"vacuum_step_hafnia_less_silica_eV": -1.124, "slab_gap_eV": 2.595, "highest_filled_state_shares": {"O": 0.95, "Si": 0.0, "Hf": 0.05, "Nb": 0.0, "Dy": 0.0}, "lowest_empty_state_shares": {"O": 0.36, "Si": 0.0, "Hf": 0.03, "Nb": 0.6, "Dy": 0.0}, "threshold_shift_V": -0.772, "largest_force_left_eV_per_angstrom": 0.102, "dopants": {"Dy": {"effective_coordination_number": 4.8, "oxygen_bond_angstrom": 2.228, "share_of_its_oxygens_on_Si": 0.67, "share_of_its_oxygens_on_Hf": 0.22}, "Nb": {"effective_coordination_number": 4.49, "oxygen_bond_angstrom": 1.901, "share_of_its_oxygens_on_Si": 0.17, "share_of_its_oxygens_on_Hf": 0.48}}, "Si_O_Si_bridges": 42, "oxygens_on_one_Si": 12, "O_O_bonds": 0}, "structure_from_the_learned_potentials": {"cell_angstrom": [10.5, 10.5, 30.0], "elements": "O O O O Si Si O Si Si Si Si O O Si O O O O Si O O O Si O O O Si Si O Si Si Si Si O O O O Si O O O Si O Si O O O O Si O O O O O O Si Si O Si O O O O O Si O O O O Si O O Hf O O O O O O O O O O O O O O Hf O Hf O Hf O O Hf O O O O O Hf Hf O Hf O O O O O Hf O Hf Hf Hf O Hf O Hf O Hf O O O O O O Hf Hf Hf O Hf O O O Hf Hf Hf O O O O Hf Hf O O O O Nb Dy Nb O O Nb O O O O O O O O Dy O O O Nb Nb Nb O O", "tags": "11100110101111110100100100100100010101110111101110000011010011101010010111211112112221122211221212112121222222211222121212121112221211212112111211111111111111111111111111", "positions_angstrom": [[0.906, 4.518, 11.19], [3.844, 3.793, 14.295], [9.41, 4.246, 16.737], [1.158, 9.436, 7.332], [10.282, 9.322, 8.138], [7.702, 7.306, 11.154], [4.21, 9.994, 10.738], [3.871, 9.848, 6.646], [2.78, 4.154, 13.139], [7.702, 5.45, 6.597], [3.6, 0.326, 9.491], [4.25, 6.827, 10.872], [1.093, 6.853, 10.045], [4.029, 6.869, 12.456], [8.056, 1.298, 11.844], [9.244, 9.268, 14.072], [6.388, 6.367, 6.398], [2.984, 2.943, 12.039], [8.786, 3.986, 8.99], [4.925, 8.612, 6.476], [10.243, 4.657, 9.007], [4.45, 1.598, 8.967], [5.206, 7.167, 7.159], [9.072, 7.126, 10.311], [5.641, 7.363, 8.724], [8.546, 9.056, 5.558], [9.669, 7.854, 13.3], [4.771, 2.083, 7.454], [7.656, 3.997, 5.863], [1.016, 5.263, 9.74], [1.164, 9.407, 5.72], [3.706, 4.853, 8.054], [9.131, 0.048, 5.961], [4.866, 4.899, 9.209], [3.899, 6.18, 7.118], [8.165, 3.528, 10.387], [9.299, 10.493, 7.59], [7.924, 2.888, 11.891], [7.756, 9.766, 16.884], [6.603, 3.31, 12.701], [9.624, 7.906, 7.677], [0.236, 3.536, 12.281], [0.103, 8.358, 12.074], [6.563, 8.929, 17.619], [5.342, 2.884, 16.315], [0.422, 7.996, 5.312], [2.271, 1.076, 10.111], [6.749, 6.055, 10.773], [5.41, 6.27, 9.895], [3.931, 3.467, 7.222], [6.352, 2.299, 7.322], [4.395, 0.877, 6.411], [0.125, 0.099, 5.254], [2.744, 9.601, 5.461], [9.446, 0.892, 19.264], [2.111, 1.576, 11.642], [9.46, 7.758, 6.042], [0.578, 1.998, 11.918], [7.792, 2.586, 6.668], [8.871, 6.288, 5.822], [8.236, 7.285, 12.735], [9.208, 3.66, 12.714], [5.335, 6.415, 13.306], [8.246, 1.367, 5.679], [3.909, 9.954, 12.343], [8.867, 2.793, 7.879], [2.908, 5.717, 12.761], [2.251, 5.004, 8.753], [7.91, 5.144, 8.203], [10.472, 7.901, 10.533], [3.472, 9.816, 8.234], [0.041, 9.295, 9.714], [0.104, 0.536, 20.84], [4.076, 4.218, 18.228], [1.472, 9.458, 24.743], [0.5, 2.39, 21.281], [0.522, 9.024, 20.887], [1.794, 4.232, 19.567], [2.601, 2.133, 16.244], [6.715, 5.96, 24.746], [7.079, 4.542, 18.376], [3.869, 1.477, 18.449], [1.787, 7.708, 22.926], [9.53, 9.463, 24.693], [9.526, 5.967, 24.7], [8.478, 9.581, 21.081], [2.472, 9.733, 17.198], [5.567, 0.71, 24.314], [4.317, 4.217, 22.733], [8.159, 5.963, 23.224], [3.501, 7.481, 18.704], [2.095, 7.735, 20.393], [4.317, 0.71, 22.728], [7.043, 4.212, 22.93], [3.447, 3.904, 16.338], [7.042, 0.711, 22.93], [8.19, 5.961, 21.13], [4.273, 5.97, 24.691], [5.643, 1.204, 19.997], [9.973, 6.769, 16.515], [5.571, 4.212, 24.318], [3.782, 0.728, 20.514], [7.041, 7.712, 22.932], [3.615, 4.333, 20.296], [1.79, 0.71, 22.926], [9.569, 0.712, 22.74], [9.529, 2.461, 24.695], [6.716, 9.462, 24.746], [1.788, 4.214, 22.92], [2.905, 9.459, 23.21], [4.274, 9.463, 24.683], [9.415, 7.676, 20.595], [8.163, 5.935, 17.424], [0.324, 0.71, 24.321], [9.568, 4.214, 22.741], [5.567, 7.711, 24.318], [0.969, 7.966, 18.649], [0.325, 4.21, 24.321], [6.986, 8.709, 10.991], [0.322, 7.709, 24.324], [6.677, 9.367, 19.131], [1.471, 5.956, 24.744], [0.473, 6.383, 20.786], [1.472, 2.464, 24.737], [1.146, 3.977, 13.634], [1.795, 4.976, 16.091], [7.513, 0.533, 19.976], [2.908, 5.961, 23.213], [8.157, 9.462, 23.222], [4.274, 2.462, 24.682], [7.505, 4.214, 20.421], [6.716, 2.461, 24.742], [3.21, 2.509, 21.125], [8.76, 7.188, 18.814], [8.159, 2.461, 23.22], [0.077, 5.169, 15.313], [2.906, 2.463, 23.208], [7.49, 1.906, 18.273], [7.938, 2.373, 21.112], [9.57, 7.708, 22.74], [3.105, 6.082, 21.093], [0.324, 4.26, 20.789], [5.631, 2.774, 18.325], [4.316, 7.71, 22.73], [7.352, 0.828, 14.555], [6.722, 7.386, 17.124], [10.441, 6.66, 14.014], [9.36, 2.582, 17.857], [5.585, 2.208, 14.151], [3.69, 8.022, 17.003], [6.599, 8.57, 14.553], [5.131, 0.222, 13.08], [8.708, 0.038, 15.534], [10.443, 9.902, 16.463], [3.175, 9.367, 21.061], [0.636, 2.199, 17.891], [3.658, 8.416, 12.843], [9.364, 3.92, 19.422], [7.63, 5.793, 15.363], [9.263, 1.712, 16.126], [2.575, 0.363, 12.613], [7.253, 10.007, 12.648], [5.589, 3.799, 20.211], [1.828, 0.59, 19.613], [5.095, 9.313, 16.987], [6.193, 6.894, 14.942], [0.616, 8.24, 16.902], [2.198, 1.001, 17.718], [2.097, 7.686, 15.912], [4.512, 6.605, 15.994]]}, "structure_after_r2SCAN": {"cell_angstrom": [10.5, 10.5, 30.0], "elements": "O O O O Si Si O Si Si Si Si O O Si O O O O Si O O O Si O O O Si Si O Si Si Si Si O O O O Si O O O Si O Si O O O O Si O O O O O O Si Si O Si O O O O O Si O O O O Si O O Hf O O O O O O O O O O O O O O Hf O Hf O Hf O O Hf O O O O O Hf Hf O Hf O O O O O Hf O Hf Hf Hf O Hf O Hf O Hf O O O O O O Hf Hf Hf O Hf O O O Hf Hf Hf O O O O Hf Hf O O O O Nb Dy Nb O O Nb O O O O O O O O Dy O O O Nb Nb Nb O O", "tags": "11100110101111110100100100100100010101110111101110000011010011101010010111211112112221122211221212112121222222211222121212121112221211212112111211111111111111111111111111", "positions_angstrom": [[1.023, 4.515, 11.212], [4.008, 3.798, 14.377], [9.691, 4.205, 16.811], [1.158, 9.436, 7.332], [10.282, 9.322, 8.138], [7.729, 7.224, 11.296], [4.296, 10.008, 10.759], [3.871, 9.848, 6.646], [2.929, 4.157, 13.237], [7.702, 5.45, 6.597], [3.634, 0.313, 9.512], [4.344, 6.814, 10.953], [1.075, 6.846, 10.028], [4.189, 6.87, 12.546], [8.188, 1.332, 11.808], [9.27, 9.29, 14.021], [6.388, 6.367, 6.398], [3.103, 2.943, 12.132], [8.786, 3.986, 8.99], [4.925, 8.612, 6.476], [10.248, 4.632, 9.059], [4.45, 1.598, 8.967], [5.206, 7.167, 7.159], [9.045, 7.16, 10.357], [5.641, 7.363, 8.724], [8.546, 9.056, 5.558], [9.746, 7.828, 13.379], [4.771, 2.083, 7.454], [7.656, 3.997, 5.863], [1.034, 5.254, 9.754], [1.164, 9.407, 5.72], [3.706, 4.853, 8.054], [9.131, 0.048, 5.961], [4.862, 4.914, 9.214], [3.899, 6.18, 7.118], [8.154, 3.552, 10.386], [9.299, 10.493, 7.59], [8.023, 2.916, 11.897], [7.789, 9.952, 16.881], [6.728, 3.304, 12.772], [9.624, 7.906, 7.677], [0.365, 3.562, 12.335], [0.153, 8.268, 12.104], [6.782, 9.011, 17.742], [5.758, 3.102, 16.401], [0.422, 7.996, 5.312], [2.335, 1.065, 10.193], [6.785, 6.01, 10.787], [5.45, 6.267, 9.908], [3.931, 3.467, 7.222], [6.352, 2.299, 7.322], [4.395, 0.877, 6.411], [0.125, 0.099, 5.254], [2.744, 9.601, 5.461], [9.895, 0.958, 19.43], [2.23, 1.576, 11.727], [9.46, 7.758, 6.042], [0.708, 2.008, 12.043], [7.792, 2.586, 6.668], [8.871, 6.288, 5.822], [8.36, 7.099, 12.84], [9.319, 3.686, 12.681], [5.492, 6.418, 13.415], [8.246, 1.367, 5.679], [4.05, 9.964, 12.38], [8.867, 2.793, 7.879], [3.058, 5.728, 12.874], [2.251, 5.004, 8.753], [7.91, 5.144, 8.203], [10.466, 7.89, 10.548], [3.472, 9.816, 8.234], [0.034, 9.282, 9.722], [0.605, 0.636, 20.999], [4.445, 4.26, 18.389], [1.958, 9.508, 24.9], [0.975, 2.481, 21.476], [0.998, 9.145, 21.214], [2.214, 4.278, 19.762], [3.163, 2.24, 16.472], [7.2, 6.01, 24.902], [7.475, 4.602, 18.514], [4.426, 1.429, 18.599], [2.272, 7.758, 23.083], [10.016, 9.513, 24.85], [10.012, 6.017, 24.857], [8.886, 9.6, 21.21], [2.628, 9.767, 17.327], [6.053, 0.76, 24.471], [4.803, 4.267, 22.89], [8.645, 6.014, 23.381], [3.619, 7.478, 18.79], [2.485, 7.815, 20.623], [4.803, 0.76, 22.885], [7.528, 4.262, 23.087], [3.871, 4.122, 16.463], [7.527, 0.762, 23.086], [8.719, 5.965, 21.278], [4.759, 6.02, 24.848], [6.137, 1.3, 20.289], [10.401, 6.677, 16.844], [6.057, 4.262, 24.474], [4.288, 0.779, 20.688], [7.527, 7.762, 23.089], [4.041, 4.39, 20.478], [2.276, 0.76, 23.083], [10.055, 0.762, 22.896], [10.014, 2.512, 24.852], [7.202, 9.512, 24.903], [2.273, 4.264, 23.077], [3.391, 9.51, 23.367], [4.76, 9.513, 24.84], [9.875, 7.757, 20.703], [8.469, 6.032, 17.567], [0.81, 0.76, 24.478], [10.054, 4.264, 22.898], [6.052, 7.761, 24.475], [1.022, 8.166, 19.015], [0.811, 4.261, 24.478], [6.966, 8.609, 11.247], [0.808, 7.759, 24.481], [7.012, 9.481, 19.231], [1.957, 6.007, 24.901], [0.923, 6.44, 20.968], [1.957, 2.514, 24.894], [1.273, 4.024, 13.69], [2.095, 4.953, 16.155], [7.949, 0.574, 20.13], [3.393, 6.012, 23.369], [8.643, 9.512, 23.379], [4.76, 2.512, 24.839], [7.942, 4.256, 20.568], [7.201, 2.511, 24.898], [3.69, 2.556, 21.281], [9.005, 7.242, 18.994], [8.645, 2.511, 23.377], [0.346, 5.212, 15.465], [3.392, 2.513, 23.365], [7.898, 1.963, 18.412], [8.426, 2.444, 21.26], [10.055, 7.759, 22.897], [3.561, 6.159, 21.247], [0.707, 4.328, 20.935], [6.052, 2.886, 18.422], [4.802, 7.76, 22.887], [7.549, 0.932, 14.569], [6.983, 7.464, 17.263], [10.566, 6.778, 14.25], [9.771, 2.586, 17.979], [5.738, 2.241, 14.261], [3.956, 7.954, 17.099], [6.705, 8.584, 14.661], [5.26, 0.257, 13.12], [8.867, 0.076, 15.555], [10.422, 9.614, 16.492], [3.655, 9.412, 21.202], [1.053, 2.175, 17.917], [3.83, 8.429, 12.909], [9.798, 3.931, 19.505], [7.962, 5.916, 15.491], [9.592, 1.622, 16.242], [2.704, 0.35, 12.68], [7.367, 10.101, 12.686], [6.02, 3.878, 20.333], [2.313, 0.712, 19.77], [5.258, 9.33, 17.189], [6.447, 6.883, 15.015], [0.901, 8.271, 17.183], [2.688, 1.073, 17.875], [2.357, 7.68, 16.104], [4.799, 6.458, 16.162]]}, "notes_on_the_results": {"known_limit": "Where our DFT code holds a lanthanide's 4f shell in the core, it uses pslibrary's PAW files with an added f projector. That projector was set by agreement with VASP, so a repeat in VASP isn't wholly independent. "}, "run_times": ["melt and quench of 2 cells with the learned potential PET-MAD, 64 runs (170 atoms): 2,602 to 6,623 s each on 4 vCPUs (AMD EPYC, Intel Xeon).", "r²SCAN relaxation in our DFT code, 128 runs (170 atoms): 112 to 731 s each on 16 vCPUs (AMD EPYC, Intel Xeon).", "HSE06 single point in our DFT code, 4 runs (170 atoms): 587 to 910 s each on 16 vCPUs (AMD EPYC, Intel Xeon)."]}